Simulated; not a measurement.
{"material": "amorphous SiO₂/largely crystalline HfO₂ with an oxide layer of 50% Ga and 50% Y", "family": "dipole layers between amorphous silica and largely crystalline hafnia", "design": {"dopant": "Ga", "codopant": "Y", "share": 50}, "added_cations_1e14_per_cm2": {"Ga": 3.63, "Y": 3.63}, "method": "Learned potentials made this structure. NEP89 quenched the two films, and PET-MAD relaxed them, and then, with every mass set to 25 u, melted the middle of the stack at 5000 K, held it at 3200 K for 4.5 ps, cooled it to 1400 K in 9 ps and then to 100 K, and relaxed it. r²SCAN at 500 eV (PAW, Γ point, dipole correction) then relaxed it for up to 12 steps, towards 0.12 eV/Å. Atoms tagged 0 stayed where the potentials put them, and those tagged 2 moved as one body. The undoped stacks' and crystalline oxides' values were calculated beforehand in the DFT code, with the same PAW files. A threshold shift is the vacuum step of a blank, which is the same stack with a layer of HfO₂, less this stack's.", "check_against_measurements": "This method missed its check: for six elements, differences between mean shifts were 0.32 V off, where 0.25 was allowed and predicting no change gives 0.44. That supports a large change's direction, and not its size. The other quantities are unchecked. No measured shift was compared for Ga. Measured with Y alone, in other stacks: −0.14 V for 0.1 nm of its oxide, and −0.22 V for 0.7 nm (Zheng et al., IEEE Transactions on Electron Devices, 2022).", "limits": "There is no silicon channel, gate metal or fixed charge, and the layer was put at the interface by hand. The potentials have no explicit long-range electrostatics. PET-MAD's energies favour large dipoles more than r²SCAN's do, so it probably exaggerates differences between layers. The slab's free faces can set its gap. The melt's height is fixed by an assumed volume for each oxide, which the added thickness mostly repeats.", "note": "This is one small glass. Its step scatters from glass to glass by 0.6 to 1.2 V, depending on the layer, so only the mean of many is a prediction. A state's shares are as the DFT code divides it among the atoms, and another division would give other shares.", "zero_of_the_shifts": "The blank only adds HfO₂ to HfO₂, which should shift nothing, yet its vacuum step lies 0.26 ± 0.05 V from that of the stack with no layer, for an unknown cause. So the zero of these shifts is unsure by about that much, and those from the blank were mostly more negative than the measured ones. This layer's mean shift is negative from the blank and positive from the stack with no layer, so the calculation doesn't show which way it moves a threshold.", "threshold_shift_of_all_cells_V": {"mean": -0.249, "standard_error": 0.071, "cells": 126, "mean_from_the_stack_with_no_layer": 0.009}, "r2SCAN": {"vacuum_step_hafnia_less_silica_eV": -1.21, "slab_gap_eV": 4.413, "highest_filled_state_shares": {"O": 0.95, "Si": 0.0, "Hf": 0.04, "Ga": 0.0, "Y": 0.01}, "lowest_empty_state_shares": {"O": 0.43, "Si": 0.01, "Hf": 0.52, "Ga": 0.03, "Y": 0.01}, "threshold_shift_V": -1.176, "largest_force_left_eV_per_angstrom": 0.086, "dopants": {"Ga": {"effective_coordination_number": 3.81, "oxygen_bond_angstrom": 1.842, "share_of_its_oxygens_on_Si": 0.47, "share_of_its_oxygens_on_Hf": 0.4}, "Y": {"effective_coordination_number": 5.32, "oxygen_bond_angstrom": 2.283, "share_of_its_oxygens_on_Si": 0.36, "share_of_its_oxygens_on_Hf": 0.64}}, "Si_O_Si_bridges": 40, "oxygens_on_one_Si": 16, "O_O_bonds": 0}, "structure_from_the_learned_potentials": {"cell_angstrom": [10.5, 10.5, 29.0], "elements": "O Si Si Si O O O Si O O O Si Si O Si O Si Si Si O Si O O Si O O O Si Si O O O O O Si O O Si O O Si O O O O Si O O Si O O O O Si O Si O O O Si Si O O Si O O O O O O O O Hf O O Hf O O O O Hf O O Hf Hf O Hf O O O Hf O Hf O O O O O Hf O Hf O O O Hf O O Hf O O Hf Hf O O Hf O O O O Hf Hf O O O O Hf O Hf O O Hf O O O Hf O O O Hf O Hf O O Hf Ga O O Y Ga Y O O O O Y O O O Y Ga Ga O O O", "tags": "11100011111001000110111001011001110001011000001100101011000001110010000121212211121221122211111221212111221211112122221122111122221211222222112111111111111111111111", "positions_angstrom": [[2.11, 3.484, 11.58], [5.814, 1.79, 12.323], [6.636, 7.07, 9.179], [1.159, 3.825, 6.0], [6.919, 7.622, 6.016], [6.469, 1.469, 6.238], [10.328, 4.202, 9.975], [9.274, 3.749, 11.116], [10.074, 0.006, 12.943], [8.203, 0.467, 11.156], [4.341, 9.561, 11.233], [8.874, 3.632, 6.326], [10.361, 4.846, 8.501], [4.503, 2.771, 12.324], [3.841, 4.795, 5.804], [1.033, 4.197, 7.587], [7.846, 0.888, 6.915], [7.52, 1.425, 9.992], [3.38, 10.252, 10.18], [4.77, 3.497, 5.405], [7.033, 6.756, 11.514], [0.053, 0.874, 10.369], [10.459, 7.638, 13.656], [8.081, 8.376, 6.9], [1.217, 0.791, 8.237], [9.208, 4.914, 12.25], [1.856, 8.238, 7.418], [6.969, 10.187, 16.313], [0.754, 10.307, 9.413], [8.982, 2.022, 6.619], [10.392, 9.069, 8.87], [7.003, 2.567, 13.134], [5.863, 7.483, 10.567], [7.898, 7.966, 12.188], [2.26, 1.358, 7.134], [3.602, 4.779, 7.403], [3.718, 9.927, 8.628], [9.658, 0.918, 11.666], [2.317, 4.683, 5.212], [8.163, 2.929, 10.194], [3.476, 2.829, 11.058], [7.567, 8.204, 8.459], [1.594, 2.268, 5.986], [10.159, 4.002, 5.374], [4.715, 6.122, 5.483], [6.066, 3.047, 6.288], [6.524, 5.757, 12.71], [6.048, 1.555, 10.681], [0.318, 7.854, 7.894], [0.245, 6.421, 8.667], [1.89, 9.634, 10.335], [8.157, 9.908, 6.359], [2.506, 9.162, 16.323], [4.162, 3.597, 8.346], [9.749, 2.486, 12.149], [4.352, 9.73, 12.854], [7.372, 3.883, 5.764], [3.384, 2.216, 7.947], [7.768, 0.681, 8.5], [3.17, 9.232, 7.251], [5.41, 7.195, 6.492], [4.051, 3.834, 9.916], [7.648, 6.07, 10.093], [1.1, 9.837, 16.723], [5.585, 6.609, 8.008], [2.811, 0.039, 6.358], [3.247, 1.341, 10.483], [9.612, 7.793, 6.773], [8.996, 4.578, 7.648], [4.389, 8.449, 6.56], [5.712, 3.369, 7.86], [4.757, 8.385, 13.583], [4.162, 10.454, 23.359], [1.909, 3.691, 17.885], [5.635, 10.456, 21.974], [2.762, 0.175, 19.6], [2.87, 8.712, 23.732], [8.155, 6.954, 21.78], [1.291, 4.999, 14.184], [4.224, 10.372, 18.192], [0.393, 2.342, 18.311], [8.158, 3.455, 21.781], [6.951, 8.732, 20.153], [4.163, 3.455, 23.362], [6.747, 5.208, 22.266], [1.855, 8.73, 20.017], [8.94, 5.019, 17.304], [5.63, 6.956, 21.972], [0.064, 1.704, 23.782], [0.063, 8.706, 23.785], [5.493, 1.484, 18.307], [9.888, 2.582, 16.656], [8.103, 3.249, 19.695], [1.617, 1.842, 20.065], [9.764, 3.986, 18.884], [2.909, 10.456, 21.774], [5.31, 8.704, 23.787], [9.656, 6.43, 18.714], [9.415, 3.455, 23.363], [6.119, 1.058, 16.403], [1.496, 5.209, 22.26], [9.486, 8.654, 19.825], [7.33, 3.582, 17.876], [1.004, 2.104, 14.141], [1.5, 1.707, 22.259], [0.379, 6.958, 21.97], [7.374, 6.297, 17.693], [6.75, 1.705, 22.267], [7.628, 10.148, 17.813], [9.385, 1.513, 19.476], [4.2, 8.496, 17.105], [7.955, 7.027, 19.604], [5.635, 3.456, 21.975], [7.24, 5.168, 20.166], [1.499, 8.708, 22.258], [0.384, 10.457, 21.969], [0.061, 5.206, 23.785], [5.308, 5.206, 23.788], [10.36, 5.774, 16.13], [3.149, 3.542, 19.565], [9.412, 6.956, 23.362], [8.161, 10.449, 21.782], [1.877, 5.128, 20.232], [6.843, 1.592, 19.963], [8.162, 7.076, 14.706], [8.339, 10.248, 19.661], [2.907, 3.458, 21.778], [9.417, 10.453, 23.361], [8.121, 5.208, 23.736], [8.124, 1.708, 23.737], [9.828, 5.789, 14.11], [2.867, 5.211, 23.731], [8.072, 10.219, 15.084], [4.519, 3.103, 17.87], [6.748, 8.706, 22.265], [2.903, 6.965, 21.776], [0.382, 3.458, 21.97], [2.871, 1.708, 23.731], [4.16, 6.957, 23.36], [5.311, 1.705, 23.788], [3.079, 6.76, 19.729], [4.102, 1.688, 19.907], [8.121, 8.705, 23.738], [8.854, 8.685, 13.752], [0.378, 7.863, 18.781], [1.426, 0.485, 17.905], [4.159, 6.581, 16.327], [5.88, 6.982, 14.682], [6.965, 4.256, 13.891], [1.989, 5.473, 16.461], [4.304, 5.189, 19.352], [0.008, 8.852, 17.31], [4.518, 7.829, 18.891], [5.488, 0.409, 13.09], [9.26, 1.891, 14.824], [8.609, 4.162, 14.835], [2.899, 10.321, 13.282], [5.981, 8.865, 16.16], [5.588, 4.98, 17.467], [1.499, 3.528, 13.21], [1.333, 0.304, 13.863], [0.413, 10.484, 15.401], [1.909, 6.893, 18.092], [5.891, 4.832, 15.232]]}, "structure_after_r2SCAN": {"cell_angstrom": [10.5, 10.5, 29.0], "elements": "O Si Si Si O O O Si O O O Si Si O Si O Si Si Si O Si O O Si O O O Si Si O O O O O Si O O Si O O Si O O O O Si O O Si O O O O Si O Si O O O Si Si O O Si O O O O O O O O Hf O O Hf O O O O Hf O O Hf Hf O Hf O O O Hf O Hf O O O O O Hf O Hf O O O Hf O O Hf O O Hf Hf O O Hf O O O O Hf Hf O O O O Hf O Hf O O Hf O O O Hf O O O Hf O Hf O O Hf Ga O O Y Ga Y O O O O Y O O O Y Ga Ga O O O", "tags": "11100011111001000110111001011001110001011000001100101011000001110010000121212211121221122211111221212111221211112122221122111122221211222222112111111111111111111111", "positions_angstrom": [[2.068, 3.348, 11.601], [5.742, 1.617, 12.274], [6.644, 7.059, 9.171], [1.159, 3.825, 6.0], [6.919, 7.622, 6.016], [6.469, 1.469, 6.238], [10.293, 4.17, 9.963], [9.216, 3.687, 11.066], [9.972, -0.138, 12.837], [8.157, 0.42, 11.117], [4.262, 9.419, 11.206], [8.874, 3.632, 6.326], [10.361, 4.846, 8.501], [4.527, 2.708, 12.298], [3.841, 4.795, 5.804], [1.033, 4.197, 7.587], [7.846, 0.888, 6.915], [7.464, 1.371, 9.973], [3.358, 10.204, 10.179], [4.77, 3.497, 5.405], [7.039, 6.673, 11.484], [0.005, 0.87, 10.314], [10.388, 7.401, 13.743], [8.081, 8.376, 6.9], [1.217, 0.791, 8.237], [9.042, 4.798, 12.215], [1.856, 8.238, 7.418], [6.525, 9.929, 16.108], [0.746, 10.306, 9.396], [8.982, 2.022, 6.619], [10.392, 9.069, 8.87], [6.99, 2.325, 13.072], [5.891, 7.463, 10.563], [7.929, 7.835, 12.193], [2.26, 1.358, 7.134], [3.602, 4.779, 7.403], [3.718, 9.927, 8.628], [9.618, 0.83, 11.606], [2.317, 4.683, 5.212], [8.092, 2.876, 10.191], [3.457, 2.78, 11.066], [7.567, 8.204, 8.459], [1.594, 2.268, 5.986], [10.159, 4.002, 5.374], [4.715, 6.122, 5.483], [6.066, 3.047, 6.288], [6.456, 5.624, 12.605], [5.984, 1.429, 10.63], [0.318, 7.854, 7.894], [0.245, 6.421, 8.667], [1.856, 9.626, 10.33], [8.157, 9.908, 6.359], [2.138, 8.714, 16.12], [4.162, 3.597, 8.346], [9.773, 2.423, 12.104], [4.244, 9.56, 12.829], [7.372, 3.883, 5.764], [3.384, 2.216, 7.947], [7.768, 0.681, 8.5], [3.17, 9.232, 7.251], [5.41, 7.195, 6.492], [4.013, 3.803, 9.923], [7.641, 6.019, 10.039], [0.716, 9.344, 16.524], [5.585, 6.609, 8.008], [2.811, 0.039, 6.358], [3.264, 1.285, 10.496], [9.612, 7.793, 6.773], [8.996, 4.578, 7.648], [4.389, 8.449, 6.56], [5.712, 3.369, 7.86], [4.655, 8.2, 13.521], [3.745, 9.971, 23.145], [1.546, 3.174, 17.706], [5.218, 9.972, 21.76], [2.367, -0.301, 19.392], [2.453, 8.228, 23.517], [7.738, 6.47, 21.566], [1.045, 4.67, 14.085], [3.802, 9.945, 17.966], [0.008, 1.869, 18.162], [7.741, 2.971, 21.567], [6.541, 8.249, 19.922], [3.745, 2.971, 23.148], [6.329, 4.724, 22.051], [1.401, 8.26, 19.804], [8.645, 4.511, 17.108], [5.212, 6.472, 21.758], [-0.354, 1.221, 23.568], [-0.354, 8.222, 23.57], [5.114, 1.01, 18.104], [9.504, 2.258, 16.502], [7.706, 2.779, 19.492], [1.22, 1.358, 19.862], [9.403, 3.5, 18.754], [2.492, 9.972, 21.559], [4.893, 8.22, 23.573], [9.291, 5.928, 18.592], [8.997, 2.971, 23.148], [5.536, 0.692, 16.102], [1.079, 4.726, 22.046], [9.051, 8.232, 19.51], [6.997, 3.103, 17.653], [0.834, 1.812, 14.184], [1.082, 1.223, 22.044], [-0.039, 6.474, 21.755], [7.052, 5.823, 17.456], [6.332, 1.221, 22.053], [7.041, 10.037, 17.672], [8.982, 1.028, 19.273], [3.851, 8.086, 16.92], [7.564, 6.541, 19.381], [5.217, 2.972, 21.761], [6.809, 4.684, 19.934], [1.082, 8.224, 22.043], [-0.034, 9.973, 21.754], [-0.356, 4.723, 23.57], [4.891, 4.723, 23.574], [10.135, 5.36, 16.086], [2.789, 3.087, 19.355], [8.995, 6.472, 23.147], [7.743, 9.965, 21.567], [1.497, 4.649, 20.017], [6.431, 1.151, 19.814], [8.008, 6.883, 14.674], [7.888, 9.806, 19.476], [2.49, 2.974, 21.563], [9.0, 9.969, 23.147], [7.704, 4.724, 23.521], [7.706, 1.224, 23.522], [9.676, 5.58, 14.1], [2.45, 4.728, 23.517], [7.745, 10.014, 15.002], [4.18, 2.665, 17.69], [6.331, 8.222, 22.051], [2.486, 6.481, 21.561], [-0.035, 2.974, 21.755], [2.454, 1.224, 23.516], [3.742, 6.474, 23.146], [4.894, 1.221, 23.573], [2.662, 6.314, 19.516], [3.707, 1.216, 19.695], [7.704, 8.221, 23.524], [8.807, 8.488, 13.845], [-0.038, 7.387, 18.532], [0.995, -0.016, 17.708], [3.882, 6.179, 16.167], [5.71, 6.71, 14.599], [6.81, 4.063, 13.724], [1.751, 4.973, 16.313], [3.878, 4.776, 19.05], [-0.406, 8.337, 17.016], [4.065, 7.469, 18.734], [5.369, 0.258, 13.038], [8.95, 1.626, 14.643], [8.378, 3.951, 14.771], [2.791, 10.148, 13.269], [5.688, 8.503, 16.063], [5.267, 4.517, 17.236], [1.211, 3.181, 13.112], [1.192, 0.039, 13.846], [0.054, 10.028, 15.194], [1.52, 6.447, 17.876], [5.635, 4.532, 15.005]]}, "run_times": ["melt and quench of 2 cells with the learned potential PET-MAD, 64 runs (164 atoms): 1,965 to 5,488 s each on 4 vCPUs (AMD EPYC, Intel Xeon).", "r²SCAN relaxation, 127 runs (164 atoms): 103 to 983 s each on 16 vCPUs (AMD EPYC, Intel Xeon).", "HSE06 single point, 4 runs (164 atoms): 441 to 606 s each on 16 vCPUs (AMD EPYC)."]}